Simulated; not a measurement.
{"formula": "Li2PdCl5", "space_group": "Cmcm", "property": "orbital make-up of the electronic states", "method": {"name": "r²SCAN+rVV10, with Löwdin's projections of the states", "program": "our DFT code", "known_error": "In our tests on 61 crystals, our DFT code and VASP agreed within 0.05 eV on a centre and 1 point on a share nine times in ten, but another choice of orbitals often changes a share by 10 to 60% of itself, and typically moves a centre by 0.1 eV, or by 0.3 for an early metal's d and 0.7 for a metal's p."}, "notes": ["Our DFT code projects the states on free atoms' orbitals, made orthogonal by Löwdin's method, and our own script averages over energy, so counts and shares are approximate.", "A shell's centre is the mean energy of the middle 80% of its filled states, over all its element's atoms, and its marks are the means around their 10% and 90% points. Its count includes its share of the bonds, so a formally empty shell has one too.", "Energies are from the Fermi level, and states are counted down to −12 eV, or −17 for Cl 3p. A shell may have gaps between its marks, so its centre is a mean and needn't be a level. Weight in a distant band can pull a mark far out, and the centre too.", "Densities of states are of both spins, and are converged to about 5%, except beside narrow peaks and in dips. Those at the Fermi level are averaged over about 0.1 eV, so beside a steep edge they take in its tail.", "The rest of the states lies in shells that aren't named, such as most elements' outer s, or in no orbital, as between the atoms. Most metals' empty p shells aren't projected on, so their neighbours' counts and shares take in part of that weight."], "caution": "The crystal's structure or ground state is in some doubt; see the notes after the results.", "structure": {"cell": {"a": 5.029, "b": 11.918, "c": 11.44}, "sites": [["Li", "8f", 0, 0.163, 0.0714], ["Pd", "4c", 0, 0.8004, 0.25], ["Cl", "4c", 0, 0.2881, 0.25], ["Cl", "8f", 0, 0.0609, 0.6105], ["Cl", "8f", 0, 0.3322, 0.5968]], "relaxed_in": "r²SCAN+rVV10", "starting_structure": "a calculated one from the Alexandria database"}, "values": {"filled_shells": {"Pd 4d": {"electrons_per_atom": 8.5, "centre_eV": -3.58, "lower_mark_eV": -5.5, "upper_mark_eV": -1.4}, "Cl 3p": {"electrons_per_atom": 5.5, "centre_eV": -3.07, "lower_mark_eV": -5.3, "upper_mark_eV": -1.6}}, "states_at_the_fermi_level_per_eV_per_atom": 0.071, "mean_states_per_eV_per_atom_in_ranges_from_the_fermi_level": {"−1.5 to 0 eV": 0.27, "−0.3 to 0 eV": 0.071, "0 to 0.3 eV": 0.077, "0 to 1.5 eV": 0.25}, "shares_at_the_fermi_level_percent": {"Cl 3p": 51, "Pd 4d": 44, "the rest": 5}, "states_at_the_fermi_level_per_eV_per_atom_of_its_element": {"Pd 4d": 0.25, "Cl 3p": 0.058}}, "ground_state": {"method": "r²SCAN+rVV10", "program": "our DFT code", "energy_above_hull_meV_per_atom": 37, "magnetic_order": "none"}, "notes_on_the_results": {"notes": ["Within 1.5 eV of the Fermi level the density of states, per eV and atom and averaged over about 0.1 eV, is highest (1.27) at −1.40 eV. Within 1.5 eV of the Fermi level it is lowest (0.065) at the upper end of that range.", "The remaining notes are on the crystal's structure and ground state.", "The crystal's strongest bonds, judged by their lengths, formed layers before its relaxation, and now form a three-dimensional network.", "In our runs, under 1% of the halogen-rich crystals that began from a measured structure were metals without moments. So the real crystal may distort, split its valences or take moments, and have a gap, though HSE06 seldom opened one in such a metal's own structure."]}, "run_times": {"this_property": ["Our DFT code, r²SCAN+rVV10 single point with density of states (16 atoms, 192 k-points, 1,176-point k-mesh for the density of states): 34 s on 16 vCPUs (Intel Xeon)."]}}